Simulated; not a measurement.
{"formula": "CaCoC", "space_group": "P-1", "property": "band gap", "method": {"name": "HSE06, without phonons or spin–orbit coupling", "program": "dft", "known_error": "In our tests HSE06 closed several narrow gaps, of up to 0.3 eV, and an optical one of 0.75 eV. A zero can also be false where the real crystal has a lower symmetry."}, "notes": ["The remaining notes are on the crystal's structure and ground state.", "r²SCAN puts the magnetic metals Cr, Fe and Co too low in energy beside many of their compounds, so one that has been made can seem unstable, most of all where that element is among its competing phases."], "caution": "The crystal's structure or ground state is in some doubt; see the notes after the results.", "values": {"band_gap_eV": 0.0}, "structure": {"cell": {"a": 3.583, "b": 4.986, "c": 5.617, "alpha": 70.5, "beta": 80.37, "gamma": 89.53}, "sites": [["Ca", "2i", 0.2189, 0.3218, 0.3133], ["Co", "2i", 0.2861, 0.103, 0.8605], ["C", "2i", 0.1968, 0.8552, 0.2053]], "relaxed_in": "r²SCAN", "starting_structure": "a calculated one from the Open Quantum Materials Database"}, "ground_state": {"method": "r²SCAN", "program": "dft", "energy_above_hull_meV_per_atom": 94, "band_gap_eV": 0.0, "magnetic_order": "ferromagnetic", "kind_of_order_is_decided_in_this_method": false}, "notes_on_the_results": {"notes": ["Neither spin has a gap at the Fermi level in HSE06.", "The remaining notes are on the crystal's structure and ground state.", "Another structure of this formula, one from OQMD in space group P2_1/c, lies 60 meV per atom below the crystal.", "The magnetic order is undecided, since the lowest states are too close to rank with confidence. DFT often gives a metal weak moments that the real one lacks, so this one's may not be real."]}, "run_times": {"this_property": ["HSE06 single point with band energies (6 atoms, 160 k-points, bands at 12 k-points, spin-polarised): 77 s on 16 vCPUs (Intel Xeon)."]}}